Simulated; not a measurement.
{"formula": "CrPd3", "space_group": "I4/mmm", "property": "magnetocrystalline anisotropy and orbital moments", "method": {"name": "r²SCAN with spin–orbit coupling, in the projected form, by second variation, summed by tetrahedra", "program": "dft", "known_error": "On 20 ferromagnetic metals in our tests, given their measured structures and orders, it had the measured easy direction for 16 and the anisotropy constant within a factor of two for 10, but another order can reverse its sign. r²SCAN has no unique form for spins that can tilt. On 60 random magnets with small cells, in the DFT code but with smearing, older PAW data and coarser k-meshes, the spin–orbit part in its multicollinear form, which we trust less, differed from the projected form's by a median of 21%, and had the other sign for 6. In the projected form, second variation came within 10% of self-consistent runs for 56 of the 58 of those that had both."}, "notes": ["The anisotropy is for 0 K, and includes the dipolar energy. We haven't tested the orbital moments against measurements.", "An element's sites are numbered as they come in the structure.", "The remaining notes are on the crystal's structure and ground state.", "r²SCAN puts the magnetic metals Cr, Fe and Co too low in energy beside many of their compounds, so one that has been made can seem unstable, most of all where that element is among its competing phases.", "r²SCAN can give a metal moments that are too large, or that the real one lacks, and can choose the wrong order."], "structure": {"cell": {"a": 3.882, "c": 7.826}, "sites": [["Cr", "2a", 0, 0, 0], ["Pd", "2b", 0, 0, 0.5], ["Pd", "4d", 0, 0.5, 0.25]], "relaxed_in": "r²SCAN", "starting_structure": "a calculated one from the Alexandria database"}, "values": {"anisotropy_constant_MJ_per_m3": -1.5, "anisotropy_energy_meV_per_magnetic_atom": -0.55, "easy_plane_at_right_angles_to": "c", "direction_is_clear_of_the_k_point_error": true, "orbital_moments_μB": {"spins along c": {"Cr": 0.01, "Pd1": 0.013}, "spins along [110]": {"Cr": 0.022, "Pd1": 0.032}}}, "ground_state": {"method": "r²SCAN", "program": "dft", "energy_above_hull_meV_per_atom": 15, "magnetic_order": "antiferromagnetic"}, "notes_on_the_results": {"notes": ["In the calculated order, spins are opposed in all of the Cr–Cr pairs at 3.88 Å and in half at 4.78 Å. The real crystal's pattern can be another.", "Spin–orbit coupling is added to the collinear state by second variation. In r²SCAN the spin moments within atomic spheres are Cr ±3.35, Pd1 ±0.16 μB.", "The spins lie in the plane at right angles to c. Along c they cost 0.55 meV per magnetic atom more, so K = −1.50 MJ/m³, to within about 0.14 from the k-points and how they are summed. Within the plane, [110] is easier than [1 −1 0] by 0.08 meV per magnetic atom. The order has less symmetry than the crystal, and this is for the domain whose spins are reversed by the shortest step along [1 −1 1] and kept by that along [111].", "In meV per magnetic atom, the energy along [110] less that along c is made of −0.46 from spin–orbit coupling in second variation with smearing, −0.10 from removing the smearing and +0.01 from the dipolar fields between the atoms (without a sample's shape). Half the change in each element's spin–orbit energy is Cr +0.09, Pd −0.54. That splits what two elements cause together equally between them, and would add up to the first part if second order were exact.", "Orbital moments are means over a site's atoms, projected on orthogonalised (Löwdin) atomic orbitals, in second variation, and positive where parallel to the atom's spin.", "The dipolar part is summed over the spin density of the run without spin–orbit coupling. It leaves out each atom's field on itself, taking an atom to be all the points that lie nearest to it.", "In its projected form, r²SCAN sees the spin density only along the direction that is being tested, so a tilt of the spins away from that direction has no exchange field.", "The finest k-mesh has 10,368 points. The directions' energies are summed on it by tetrahedra, which have no smearing but converge more slowly with the k-mesh. The density, the spin and orbital moments and the elements' shares have a Gaussian smearing of 0.1 eV. The PAW data and the cutoff, of 528 eV, are the defaults of the DFT code.", "The remaining notes are on the crystal's structure and ground state.", "The crystal lies 15 meV per atom above another structure of this formula, one from the Materials Project in space group Pm-3m."]}, "run_times": {"this_property": ["r²SCAN single point (8 atoms, 384 k-points, spin-polarised): 28 s on 4 vCPUs (Intel Xeon).", "NumPy and SciPy, dipolar sum over the spin density: 4 s on 4 vCPUs (Intel Xeon).", "r²SCAN single point with force-theorem magnetic anisotropy, continued from the converged state, 2 runs (8 atoms, 384 k-points, spin-polarised): 3.8 min (3,072-point k-mesh for the non-self-consistent bands) and 8.4 min (10,368-point k-mesh for the non-self-consistent bands) on 4 vCPUs (Intel Xeon).", "Together these used 51 vCPU-minutes."]}}